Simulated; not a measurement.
{"formula": "Ca2Ir3O9", "space_group": "Im-3", "property": "electric field gradients and quadrupole couplings", "method": {"name": "r²SCAN", "program": "dft", "known_error": "These runs use the DFT code's usual PAW data, as the ground state did."}, "notes": ["The gradients are for atoms at rest. Vzz is the tensor's principal value of largest size. A coupling is the size of eQVzz/h, for the isotope's tabulated quadrupole moment Q (Stone, IAEA, INDC(NDS)-0833, 2021). A site's number counts its element's sites in the structure's order.", "Spin–orbit coupling is left out, which can move the gradients at and beside Ir. In our tests it moved some heavy elements' by next to nothing, and Bi's in Bi₂Se₃ by over half.", "The gradient at Ir depends on how its open d shell is filled, which spin–orbit coupling, left out here, can change. In our tests on four salts of Fe with nearly degenerate d orbitals, the splittings were mostly 1.6 to 3 times too large.", "The remaining notes are on the crystal's structure and ground state.", "Without a U, r²SCAN can turn an insulating oxide or halide with moments into a metal.", "The magnetic orders were compared without spin–orbit coupling, which is strong on Ir, and can change which is lowest.", "r²SCAN can give a metal moments that are too large, or that the real one lacks, and can choose the wrong order."], "caution": "Some of these results are doubtful; see the notes after them.", "structure": {"cell": {"a": 9.231}, "sites": [["Ca", "8c", 0.25, 0.25, 0.25], ["Ir", "12e", 0.1603, 0, 0.5], ["O", "12d", 0.3645, 0, 0], ["O", "24g", 0, 0.3238, 0.2866]], "relaxed_in": "r²SCAN", "starting_structure": "a guess, made by putting other elements into another crystal's structure, and relaxing or resizing it with learned potentials"}, "values": {"sites": {"Ca": {"Vzz_1e21_V_per_m2": 5.78, "asymmetry": 0.08, "isotope": "43Ca", "quadrupole_coupling_size_MHz": 5.71, "highest_NQR_line_MHz": 1.22}, "Ir": {"Vzz_1e21_V_per_m2": 13.7, "asymmetry": 0.35, "Vzz_axis": "along ⟨100⟩", "isotope": "191Ir", "quadrupole_coupling_size_MHz": 271, "highest_NQR_line_MHz": 138}, "O1": {"Vzz_1e21_V_per_m2": 5.09, "asymmetry": 0.71, "isotope": "17O", "quadrupole_coupling_size_MHz": 3.15, "highest_NQR_line_MHz": 0.875}, "O2": {"Vzz_1e21_V_per_m2": 8.91, "asymmetry": 0.64, "isotope": "17O", "quadrupole_coupling_size_MHz": 5.52, "highest_NQR_line_MHz": 1.55}}}, "ground_state": {"method": "r²SCAN", "program": "dft", "energy_above_hull_meV_per_atom": 65, "magnetic_order": "antiferromagnetic"}, "notes_on_the_results": {"notes": ["At Ir, a coarser mesh of k-points changes the gradient by 10%.", "By Löwdin's projections in the DFT code, Ir's d orbitals hold 6.93 electrons, and dxy + dx²−y² − (dxz + dyz)/2 − dz² is +0.13, with z along the axis of Vzz. These counts move charge from anions to cations, so they compare only between sites with like neighbours, and to about 0.03 electron. A positive imbalance makes Vzz more positive, but uneven p orbitals, which aren't counted, often outweigh it.", "The gradient at Ir is less sure than the known error says.", "At Ca, O1 and O2, a coarser mesh of k-points may change the gradient by up to a quarter, or by 0.04 × 10²¹ V/m² where it is small.", "The gradients are those of the magnetic state, whose order, uneven filling of the orbitals or slight distortion can give a site a gradient or an asymmetry that the structure's symmetry forbids. Where it makes a site's atoms differ, the largest is given. Vzz runs from −13.1 to +13.7 at Ir, from +4.15 to +5.09 at O1 and from +8.27 to +8.91 at O2. An NQR line leaves out the hyperfine field of that order, which would split it.", "The remaining notes are on the crystal's structure and ground state.", "In its magnetic order, a distortion shifts atoms by up to 0.01 Å, which is averaged out in the structure that is given.", "Spin–orbit coupling takes the ground state's density of states at the Fermi level from 0.23 to 0.51 per eV per atom. So large a change may come from a sharp peak, and is then unreliable."]}, "run_times": {"this_property": ["r²SCAN single point with electric field gradients (56 atoms, 128 k-points, spin-polarised): 4.0 min on 16 vCPUs (Intel Xeon).", "r²SCAN single point with electric field gradients on a coarser k-mesh as a check (56 atoms, 96 k-points, spin-polarised): 75 s on 16 vCPUs (Intel Xeon).", "r²SCAN single point (56 atoms, 128 k-points, spin-polarised): 2.6 min on 16 vCPUs (AMD EPYC).", "Together these used 2.1 vCPU-hours."]}}